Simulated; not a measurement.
{"material": "amorphous Ti₀.₈Al₀.₂O₁.₉ on monolayer MoSe₂", "family": "amorphous insulators on monolayer channels", "design": {"channel": "MoSe2", "host": "Ti", "guest": "Al", "share": 0.2, "nitrogen": 0}, "what": "one periodic stack of amorphous Ti₀.₈Al₀.₂O₁.₉ and monolayer MoSe₂, with two interfaces", "formula": "Al8Mo12Ti32H8O80Se24", "method": "A stack is periodic, with one perfect trigonal prismatic sheet of 12 formula units between the two faces of a film of the insulator. The film was melted and quenched alone by the learned potential PET-MAD, with every mass set to 25 u, and four hydrogens on each face, which extra anions balance (two H₂O in an oxide). Restraints kept it within 21 Å, the anions apart, and each hydrogen on an anion near its face. That potential, with D3's dispersion, laid the sheet on the film and set the stack's height. Then r²SCAN+rVV10 relaxed its atoms for up to about eight steps at Γ, and r²SCAN at one other k-point lined up the sheet and the film's middle by the potentials at their atoms. The insulator's edges are medians over 6 cells of the glass alone, which PET-MAD quenched and r²SCAN relaxed. They are from PBE0 with 1/ε∞ of exact exchange, in one snapshot of PET-MAD's zero-point and 300 K vibrations. The sheet is cut from the 2H crystal, as r²SCAN+rVV10 relaxes that. Its edges are the free sheet's in HSE06, each moved as spin–orbit coupling moves r²SCAN's. The code is our DFT code, but for the crystal, the spin–orbit shifts and the glass's ε∞, which are VASP's.", "check_against_measurements": {"summary": "This method failed its check, against 20 barriers for holes by photoemission on MoS₂ and WS₂ of one or more layers. A change of insulator was 1.31 eV off (root mean square), where 0.5 was allowed and predicting no change gives 1.28. The values were 1.0 eV off, and the worst, one each of TiO₂ and ZnO, 2.5 eV. Three changes of channel on silica were 0.95 eV off, against 0.57. Six conduction edges by internal photoemission were from 0.4 eV too low to 1.4 eV too high. These figures are from before hydrogen was tethered to the anions in the melt. The channel's gap, which the barrier for electrons subtracts, is unchecked, as are the density, the permittivity and the bonds.", "properties": {}}, "caveats": ["The barriers rest on the dipoles of the film's faces, which the potential and the assumed amount of hydrogen set, and the standard errors leave that out. The potential feels no long-range field, and nothing keeps a film unpolarised. So a stack's barriers are for the film's middle, between faces whose own can differ by 2 eV. An insulator that is grown on a sheet may meet it quite differently, and its screening of the sheet's gap isn't included.", "A stack has a gap if r²SCAN gives it over 0.3 eV at its one k-point. The others are averaged in, and the mean is unsound if they are the majority.", "By our own rule, a cell is partly crystallised if its cations' strongest Bragg peak is over half a perfect crystal's. Glassy ones have 0.15 to 0.4 of it, and some lie between.", "The hybrid's gaps of these glasses can miss those of real films by about 2 eV either way. Silica's is 9.9 eV against a measured 8.9 (Afanas'ev and Stesmans, 2000).", "The quick quench leaves defects in some films, such as molecules of water, or silicon with under four anions."], "this_stack": {"electron_barrier_ev": -0.016, "hole_barrier_ev": 2.934, "r2scan_gap_at_one_k_point_ev": 1.035}, "mean_of_all_stacks": {"electron_barrier_ev": 0.104, "hole_barrier_ev": 2.815, "percent_with_a_gap": 100.0}, "partly_crystallised": false, "strongest_bragg_peak_of_the_cations": 0.25, "closest_pair_across_without_hydrogen": {"atoms": "Se–O", "angstrom": 3.05}, "hydrogens_on_no_anion": 0, "oxygens_with_two_or_more_hydrogens": 0, "quench_ps": 14.7, "structure_from_learned_potential": {"lattice_angstrom": [[11.46, 0.0, 0.0], [-5.73, 9.924, 0.0], [0.0, 0.0, 24.51]], "sites_fractional": [["Mo", 0.1732, 0.6735, 0.06], ["Se", 0.8403, 0.3408, 0.9923], ["Se", 0.8404, 0.3416, 0.1278], ["Mo", 0.3392, 0.0065, 0.0603], ["Se", 0.0064, 0.6726, 0.992], ["Se", 0.0064, 0.6742, 0.1269], ["Mo", 0.1739, 0.1746, 0.0607], ["Se", 0.8397, 0.84, 0.9919], ["Se", 0.8415, 0.8406, 0.1261], ["Mo", 0.3392, 0.5075, 0.0607], ["Se", 0.008, 0.1749, 0.9928], ["Se", 0.0058, 0.1736, 0.1276], ["Mo", 0.5065, 0.8407, 0.0599], ["Se", 0.1736, 0.5074, 0.9926], ["Se", 0.1728, 0.5078, 0.128], ["Mo", 0.5068, 0.3422, 0.061], ["Se", 0.175, 0.0091, 0.9924], ["Se", 0.1723, 0.006, 0.1276], ["Mo", 0.6734, 0.6736, 0.0596], ["Se", 0.3403, 0.3421, 0.994], ["Se", 0.3396, 0.3411, 0.1287], ["Mo", 0.8403, 0.0071, 0.0596], ["Se", 0.506, 0.6736, 0.9928], ["Se", 0.5071, 0.6747, 0.1268], ["Mo", 0.6751, 0.1748, 0.0602], ["Se", 0.3398, 0.8409, 0.9926], ["Se", 0.3398, 0.84, 0.1276], ["Mo", 0.8399, 0.5071, 0.0597], ["Se", 0.5076, 0.1761, 0.9944], ["Se", 0.5065, 0.1726, 0.1273], ["Mo", 0.0073, 0.8403, 0.0591], ["Se", 0.6718, 0.506, 0.9922], ["Se", 0.675, 0.5093, 0.1276], ["Mo", 0.0071, 0.3416, 0.0603], ["Se", 0.673, 0.0075, 0.9921], ["Se", 0.674, 0.0072, 0.1272], ["O", 0.7454, 0.5788, 0.2896], ["O", 0.2118, 0.147, 0.6212], ["O", 0.4746, 0.3855, 0.459], ["O", 0.2343, 0.8367, 0.698], ["O", 0.6221, 0.2149, 0.5927], ["O", 0.251, 0.699, 0.6078], ["O", 0.4259, 0.646, 0.6385], ["O", 0.3879, 0.7519, 0.5129], ["O", 0.5102, 0.5551, 0.8694], ["Ti", 0.9606, 0.87, 0.575], ["Al", 0.4092, 0.7436, 0.3661], ["O", 0.8947, 0.4679, 0.34], ["Ti", 0.549, 0.7497, 0.4839], ["O", 0.3981, 0.2257, 0.5422], ["Ti", 0.071, 0.3356, 0.5641], ["O", 0.5583, 0.5514, 0.3505], ["O", 0.6419, 0.6586, 0.4544], ["O", 0.689, 0.8215, 0.2288], ["Ti", 0.319, 0.5929, 0.5719], ["Al", 0.4748, 0.5336, 0.6659], ["O", 0.2069, 0.557, 0.7097], ["Ti", 0.74, 0.0157, 0.5561], ["O", 0.5453, 0.7961, 0.3226], ["O", 0.4323, 0.5517, 0.5239], ["O", 0.8135, 0.8449, 0.3276], ["Ti", 0.2203, 0.4197, 0.7417], ["O", 0.0003, 0.2083, 0.621], ["O", 0.8432, 0.0909, 0.4813], ["Ti", 0.7068, 0.0806, 0.4377], ["Ti", 0.0454, 0.8445, 0.4422], ["O", 0.6216, 0.0551, 0.5118], ["O", 0.6053, 0.8884, 0.4344], ["Ti", 0.2606, 0.2373, 0.3507], ["O", 0.6467, 0.8366, 0.5436], ["O", 0.6624, 0.5156, 0.5376], ["Al", 0.4715, 0.4149, 0.5364], ["Al", 0.5145, 0.2135, 0.8585], ["O", 0.8224, 0.0868, 0.3708], ["Ti", 0.3369, 0.0091, 0.7424], ["O", 0.415, 0.75, 0.8725], ["O", 0.9663, 0.9491, 0.658], ["O", 0.3654, 0.3121, 0.2956], ["O", 0.3924, 0.0169, 0.5962], ["Ti", 0.0889, 0.8652, 0.6842], ["O", 0.437, 0.2948, 0.8904], ["O", 0.6324, 0.2899, 0.4949], ["Al", 0.0485, 0.5568, 0.4866], ["O", 0.5751, 0.3238, 0.2447], ["O", 0.1134, 0.0018, 0.5175], ["O", 0.0374, 0.3362, 0.3335], ["O", 0.4863, 0.8859, 0.6851], ["O", 0.9313, 0.7435, 0.7101], ["Ti", 0.8054, 0.5421, 0.3585], ["O", 0.9078, 0.7689, 0.5078], ["Ti", 0.4137, 0.6127, 0.8328], ["O", 0.6522, 0.6109, 0.6817], ["Ti", 0.3712, 0.0231, 0.3777], ["Ti", 0.3126, 0.8316, 0.4747], ["Ti", 0.4743, 0.5206, 0.4153], ["Ti", 0.5334, 0.0548, 0.6423], ["O", 0.5351, 0.1149, 0.4154], ["O", 0.1083, 0.2511, 0.5074], ["Ti", 0.5155, 0.1349, 0.5317], ["O", 0.413, 0.6403, 0.4205], ["O", 0.1277, 0.7384, 0.4778], ["O", 0.5009, 0.4446, 0.6112], ["O", 0.8115, 0.7339, 0.6091], ["Ti", 0.694, 0.5458, 0.6169], ["O", 0.3669, 0.186, 0.3925], ["O", 0.2817, 0.3869, 0.3894], ["Al", 0.5853, 0.2154, 0.296], ["O", 0.2332, 0.4216, 0.599], ["O", 0.0999, 0.2414, 0.7251], ["O", 0.5315, 0.5639, 0.2513], ["Ti", 0.5618, 0.2951, 0.4229], ["Ti", 0.6453, 0.7354, 0.2951], ["O", 0.4161, 0.1678, 0.7951], ["Ti", 0.8586, 0.2761, 0.3467], ["O", 0.6086, 0.3466, 0.3441], ["O", 0.6873, 0.0389, 0.6202], ["Al", 0.5425, 0.4369, 0.2926], ["O", 0.0845, 0.5001, 0.427], ["O", 0.9057, 0.9963, 0.558], ["O", 0.912, 0.6991, 0.4058], ["O", 0.7327, 0.2101, 0.2938], ["O", 0.7417, 0.8716, 0.7154], ["Ti", 0.5941, 0.8648, 0.739], ["O", 0.3718, 0.4329, 0.7176], ["O", 0.7822, 0.2592, 0.4139], ["Ti", 0.3082, 0.718, 0.6741], ["Ti", 0.468, 0.9187, 0.8434], ["O", 0.1115, 0.8776, 0.6046], ["O", 0.3496, 0.9937, 0.4963], ["Al", 0.8086, 0.7818, 0.6839], ["O", 0.4341, 0.0641, 0.31], ["O", 0.179, 0.9249, 0.396], ["O", 0.1339, 0.5131, 0.5351], ["O", 0.8859, 0.3036, 0.5548], ["O", 0.9745, 0.9731, 0.429], ["O", 0.8848, 0.5194, 0.5056], ["O", 0.2633, 0.6191, 0.3344], ["O", 0.3401, 0.9043, 0.7968], ["O", 0.253, 0.4679, 0.8146], ["O", 0.1862, 0.0197, 0.726], ["O", 0.4848, 0.6989, 0.7665], ["O", 0.6824, 0.3332, 0.8558], ["Ti", 0.7722, 0.6093, 0.4795], ["O", 0.3631, 0.8529, 0.4002], ["Ti", 0.7789, 0.3717, 0.5541], ["O", 0.4902, 0.1164, 0.7009], ["Ti", 0.1703, 0.471, 0.3733], ["O", 0.6146, 0.9699, 0.7986], ["Ti", 0.0727, 0.1394, 0.6648], ["Ti", 1.0, 0.0776, 0.4943], ["O", 0.0875, 0.108, 0.3322], ["O", 0.7941, 0.4671, 0.618], ["O", 0.4913, 0.0585, 0.8836], ["O", 0.7164, 0.4745, 0.4248], ["Ti", 0.2581, 0.067, 0.5713], ["Ti", 0.9193, 0.002, 0.3604], ["H", 0.7305, 0.9181, 0.2301], ["H", 0.5206, 0.2878, 0.2124], ["H", 0.5216, 0.5701, 0.2127], ["H", 0.7898, 0.5732, 0.257], ["H", 0.3429, 0.2562, 0.8824], ["H", 0.4936, 0.4627, 0.8755], ["H", 0.4281, 0.2463, 0.7757], ["H", 0.7464, 0.3085, 0.8435]]}, "structure_after_r2scan": {"lattice_angstrom": [[11.46, 0.0, 0.0], [-5.73, 9.924, 0.0], [0.0, 0.0, 24.51]], "sites_fractional": [["Mo", 0.1833, 0.7003, 0.06], ["Se", 0.8503, 0.3671, 0.992], ["Se", 0.8502, 0.3677, 0.1281], ["Mo", 0.3489, 0.0329, 0.0595], ["Se", 0.0164, 0.6996, 0.9918], ["Se", 0.0164, 0.7008, 0.1273], ["Mo", 0.1832, 0.2005, 0.0606], ["Se", 0.8494, 0.8666, 0.9918], ["Se", 0.8525, 0.8671, 0.1272], ["Mo", 0.3492, 0.5345, 0.0608], ["Se", 0.0169, 0.2007, 0.9926], ["Se", 0.0161, 0.2, 0.1282], ["Mo", 0.5162, 0.8674, 0.0601], ["Se", 0.1834, 0.5336, 0.9922], ["Se", 0.1825, 0.5343, 0.1284], ["Mo", 0.5168, 0.3688, 0.0606], ["Se", 0.184, 0.0354, 0.9916], ["Se", 0.1829, 0.0329, 0.1277], ["Mo", 0.6837, 0.7006, 0.0603], ["Se", 0.3494, 0.369, 0.9935], ["Se", 0.3493, 0.3675, 0.1286], ["Mo", 0.8501, 0.0332, 0.0601], ["Se", 0.5164, 0.7004, 0.9927], ["Se", 0.5166, 0.7012, 0.1278], ["Mo", 0.6848, 0.2008, 0.0601], ["Se", 0.3496, 0.8668, 0.9919], ["Se", 0.3493, 0.8671, 0.1277], ["Mo", 0.8493, 0.5333, 0.0599], ["Se", 0.5182, 0.2025, 0.9933], ["Se", 0.5157, 0.1987, 0.1265], ["Mo", 0.0173, 0.8675, 0.0592], ["Se", 0.6823, 0.5335, 0.992], ["Se", 0.6847, 0.5351, 0.1283], ["Mo", 0.0166, 0.3675, 0.0604], ["Se", 0.6834, 0.0336, 0.9921], ["Se", 0.6836, 0.0336, 0.1278], ["O", 0.7362, 0.5736, 0.2908], ["O", 0.2058, 0.1342, 0.6197], ["O", 0.4728, 0.3736, 0.461], ["O", 0.2352, 0.8279, 0.6981], ["O", 0.6193, 0.2068, 0.5931], ["O", 0.2501, 0.6903, 0.6075], ["O", 0.4247, 0.6363, 0.6383], ["O", 0.3873, 0.7429, 0.5135], ["O", 0.5094, 0.5601, 0.8666], ["Ti", 0.957, 0.8587, 0.5762], ["Al", 0.4074, 0.7319, 0.3663], ["O", 0.8886, 0.4579, 0.3407], ["Ti", 0.55, 0.7416, 0.4843], ["O", 0.3976, 0.216, 0.5432], ["Ti", 0.0679, 0.3252, 0.5653], ["O", 0.5481, 0.5299, 0.3558], ["O", 0.6406, 0.6481, 0.4571], ["O", 0.7036, 0.847, 0.2331], ["Ti", 0.3156, 0.5825, 0.5723], ["Al", 0.4727, 0.525, 0.6676], ["O", 0.2036, 0.5467, 0.7081], ["Ti", 0.741, 0.0083, 0.5566], ["O", 0.5427, 0.7818, 0.3222], ["O", 0.4278, 0.5385, 0.5242], ["O", 0.8124, 0.8287, 0.3316], ["Ti", 0.217, 0.4117, 0.7421], ["O", 0.9949, 0.1934, 0.6207], ["O", 0.8459, 0.0846, 0.4821], ["Ti", 0.7095, 0.0729, 0.4386], ["Ti", 0.0437, 0.8346, 0.4441], ["O", 0.6246, 0.0494, 0.5121], ["O", 0.6059, 0.8802, 0.4354], ["Ti", 0.257, 0.2272, 0.3507], ["O", 0.6456, 0.829, 0.5445], ["O", 0.6604, 0.5017, 0.5393], ["Al", 0.4699, 0.4046, 0.538], ["Al", 0.5157, 0.2224, 0.8516], ["O", 0.8229, 0.0782, 0.3714], ["Ti", 0.3351, 0.0063, 0.7429], ["O", 0.4155, 0.7556, 0.8707], ["O", 0.9626, 0.9361, 0.6569], ["O", 0.3604, 0.3081, 0.2959], ["O", 0.3905, 0.0072, 0.5975], ["Ti", 0.0891, 0.8533, 0.6836], ["O", 0.4473, 0.3074, 0.8869], ["O", 0.6317, 0.2799, 0.4948], ["Al", 0.0467, 0.5472, 0.4871], ["O", 0.574, 0.3202, 0.2467], ["O", 0.1129, 0.9899, 0.5162], ["O", 0.0351, 0.3263, 0.3327], ["O", 0.4864, 0.8768, 0.6834], ["O", 0.9313, 0.7328, 0.7102], ["Ti", 0.8013, 0.5344, 0.3593], ["O", 0.9054, 0.7578, 0.5087], ["Ti", 0.4096, 0.6149, 0.8323], ["O", 0.6498, 0.601, 0.6832], ["Ti", 0.37, 0.014, 0.3775], ["Ti", 0.3127, 0.8217, 0.4746], ["Ti", 0.4624, 0.5046, 0.418], ["Ti", 0.5325, 0.0453, 0.6431], ["O", 0.532, 0.1067, 0.4157], ["O", 0.1102, 0.2421, 0.5095], ["Ti", 0.5152, 0.1261, 0.5323], ["O", 0.4117, 0.6334, 0.422], ["O", 0.1275, 0.7285, 0.4784], ["O", 0.4976, 0.4353, 0.6126], ["O", 0.808, 0.721, 0.6096], ["Ti", 0.6908, 0.5338, 0.6186], ["O", 0.365, 0.1787, 0.3921], ["O", 0.2738, 0.3734, 0.3919], ["Al", 0.5832, 0.2085, 0.2957], ["O", 0.2276, 0.412, 0.6015], ["O", 0.0972, 0.2316, 0.7247], ["O", 0.5326, 0.5604, 0.2516], ["Ti", 0.5594, 0.2865, 0.4231], ["Ti", 0.6517, 0.7378, 0.2912], ["O", 0.3991, 0.1638, 0.7928], ["Ti", 0.8558, 0.2666, 0.3467], ["O", 0.606, 0.3372, 0.3446], ["O", 0.6882, 0.0329, 0.6204], ["Al", 0.5395, 0.4305, 0.2939], ["O", 0.0808, 0.4888, 0.4272], ["O", 0.9055, 0.9855, 0.5572], ["O", 0.9107, 0.6887, 0.4074], ["O", 0.7289, 0.199, 0.2948], ["O", 0.7423, 0.8618, 0.7169], ["Ti", 0.5937, 0.8582, 0.7383], ["O", 0.3678, 0.4223, 0.7184], ["O", 0.7813, 0.2498, 0.4143], ["Ti", 0.3077, 0.7093, 0.6741], ["Ti", 0.4741, 0.9257, 0.8422], ["O", 0.1097, 0.8656, 0.6039], ["O", 0.3497, 0.983, 0.4979], ["Al", 0.8073, 0.7707, 0.6851], ["O", 0.4325, 0.0562, 0.3101], ["O", 0.18, 0.9178, 0.3989], ["O", 0.1327, 0.5025, 0.5348], ["O", 0.8837, 0.2939, 0.5558], ["O", 0.9713, 0.962, 0.4295], ["O", 0.8833, 0.509, 0.5061], ["O", 0.2627, 0.6061, 0.3342], ["O", 0.3396, 0.9036, 0.7967], ["O", 0.2498, 0.4674, 0.8137], ["O", 0.1816, 0.011, 0.7231], ["O", 0.4767, 0.6924, 0.7635], ["O", 0.6738, 0.3469, 0.835], ["Ti", 0.7689, 0.5985, 0.4804], ["O", 0.3625, 0.8432, 0.3995], ["Ti", 0.777, 0.3632, 0.5548], ["O", 0.4908, 0.1071, 0.7018], ["Ti", 0.1658, 0.4589, 0.3734], ["O", 0.614, 0.9695, 0.7946], ["Ti", 0.0694, 0.1275, 0.6652], ["Ti", 0.002, 0.0692, 0.4946], ["O", 0.0851, 0.0958, 0.3322], ["O", 0.7932, 0.4576, 0.6189], ["O", 0.5021, 0.0724, 0.878], ["O", 0.7158, 0.4636, 0.4254], ["Ti", 0.2563, 0.055, 0.5709], ["Ti", 0.9174, 0.9905, 0.3607], ["H", 0.6762, 0.9118, 0.2239], ["H", 0.537, 0.2941, 0.2103], ["H", 0.4495, 0.5427, 0.2345], ["H", 0.777, 0.569, 0.2569], ["H", 0.3509, 0.2611, 0.8908], ["H", 0.4946, 0.4674, 0.8726], ["H", 0.3931, 0.2373, 0.776], ["H", 0.7399, 0.3364, 0.8155]]}, "definitions": "The barrier for holes is the channel's valence edge less the insulator's, and that for electrons is the insulator's conduction edge less the channel's. By our own rule, the glass's valence edge passes over one filled level for every 20 anions, which in oxides usually puts it 0.2 to 0.7 eV under the highest, and with nitrogen can put it further. Its conduction edge passes over up to as many empty levels that are spread over fewer than ten atoms.", "run_times": ["r²SCAN and HSE06 on the channel in our DFT code, 2 runs (3 to 12 atoms): 10 to 58 s each on 16 vCPUs (AMD EPYC).", "melt, quench and vibrations of the glass with PET-MAD, 6 runs (116 atoms): 2,775 to 2,867 s each on 4 vCPUs (AMD EPYC).", "r²SCAN relaxation of the glass in our DFT code, 6 runs (116 atoms): 217 to 786 s each on 16 vCPUs (AMD EPYC, Intel Xeon).", "levels of the glass in our DFT code, once with HSE06 and twice with dielectric-dependent PBE0, 6 runs (116 atoms): 371 to 501 s each on 16 vCPUs (AMD EPYC, Intel Xeon).", "melt and quench of the film with PET-MAD, 16 runs (128 atoms): 1,087 to 7,118 s each on 4 vCPUs (AMD EPYC, Intel Xeon).", "relaxation of the sheet on the film with PET-MAD and D3, 16 runs (164 atoms): 238 to 1,160 s each on 4 vCPUs (AMD EPYC, Intel Xeon).", "r²SCAN+rVV10 relaxation of the stack in our DFT code, 16 runs (164 atoms): 81 to 197 s each on 16 vCPUs (AMD EPYC, Intel Xeon)."]}